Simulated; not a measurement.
{"formula": "MnPdAsO6", "space_group": "C2/c", "property": "dielectric response", "method": {"name": "r²SCAN+U (U = 1.7 eV on Mn) finite displacements for the vibrations and the Born charges, by forces and Berry phases, and HSE06 perturbation theory for the electronic permittivity, at 0 K, in its magnetic order", "program": "dft", "known_error": "In our tests of this method on magnetic insulators in which HSE06 gave a value, most of them with a U, the electronic permittivity was typically 5% from the measured one (12 crystals, whose mean errors reached 10%), and the static one typically 7% (15, many measured at room temperature, whose mean errors reached 21%)."}, "notes": ["Perturbation theory here doesn't take r²SCAN with spin, so the electronic permittivity is HSE06's, on the same structure.", "The indices and the reflectance, at normal incidence, hold well below the gap and above the vibrations, and the polarisability is by Clausius and Mossotti's relation. A single permittivity is a mean over directions, and the single index and the reflectance follow from the mean electronic permittivity. The principal indices are listed lowest first, and the birefringence is their spread.", "Tensors have x along a and y in the plane of a and b, and a Born tensor is that of the atom at its site's listed position, with a row for each direction of the field. An element's sites are numbered in the structure's order.", "The listed frequencies are harmonic, at Γ and transverse, with each degenerate set given once. Stability away from Γ wasn't calculated.", "The remaining notes are on the crystal's structure and ground state.", "In our tests on oxides, the gap in r²SCAN with a U missed measured ones by 0.5 eV on average, and was about as often too wide as too narrow.", "r²SCAN+U can choose the wrong magnetic order, or give one to a crystal that really has none.", "With a U, an order of the d orbitals can distort a crystal far more than it really does."], "caution": "Some of these results are doubtful; see the notes after them.", "values": {"static_permittivity": 14.4, "electronic_permittivity": 6.45, "ionic_permittivity": 7.94, "refractive_index": 2.54, "principal_refractive_indices": [2.366, 2.532, 2.708], "birefringence": 0.342, "reflectance_below_the_gap": 0.189, "electronic_polarisability_Å3_per_formula_unit": 14.0, "static_permittivity_tensor": [[14.4, 0, 1.3], [0, 12.8, 0], [1.3, 0, 16.0]], "electronic_permittivity_tensor": [[7.29, 0, 0.27], [0, 6.41, 0], [0.27, 0, 5.64]], "born_charges_e": [{"site": "Mn", "mean": 4.09, "tensor": [[4.33, 1.13, 0.3], [-0.26, 2.89, 0.3], [0.61, 0.02, 5.04]]}, {"site": "Pd", "mean": 2.76, "tensor": [[3.17, 0, 0.11], [0, 2.97, 0], [-0.47, 0, 2.13]]}, {"site": "As", "mean": 4.95, "tensor": [[5.46, 0, 0.46], [0, 5.9, 0], [0.91, 0, 3.49]]}, {"site": "O1", "mean": -2.11, "tensor": [[-2.1, 0.07, -1.27], [0.02, -2.2, -0.09], [-1.34, -0.41, -2.04]]}, {"site": "O2", "mean": -1.92, "tensor": [[-2.28, -0.09, 0.76], [0.03, -1.66, 0.61], [0.66, 0.71, -1.83]]}, {"site": "O3", "mean": -1.86, "tensor": [[-2.11, 0.41, 0.08], [0.59, -2.02, 0.62], [0.15, 0.81, -1.46]]}], "infrared_active_frequencies_cm-1": [180, 197, 201, 227, 235, 246, 272, 280, 292, 322, 356, 369, 377, 389, 408, 513, 538, 547, 571, 584, 608, 614, 619, 621, 668, 684, 691], "permittivity_that_each_adds": [0.75, 0.01, 1.05, 0.37, 0.45, 0.15, 0.07, 0.24, 0.0, 0.36, 0.63, 0.21, 0.31, 0.11, 0.0, 0.46, 0.46, 0.81, 0.46, 0.84, 0.01, 0.03, 0.0, 0.15, 0.0, 0.0, 0.01], "other_optical_frequencies_cm-1": [82, 109, 165, 211, 301, 305, 319, 355, 373, 404, 421, 440, 490, 518, 544, 556, 566, 597, 603, 603, 641, 653, 674, 685], "highest_polar_longitudinal_frequency_cm-1": 726}, "structure": {"cell": {"a": 4.851, "b": 8.623, "c": 8.713, "beta": 92.65}, "sites": [["Mn", "4a", 0, 0, 0], ["Pd", "4e", 0, 0.3437, 0.25], ["As", "4e", 0, 0.6777, 0.25], ["O", "8f", 0.1606, 0.4809, 0.871], ["O", "8f", 0.165, 0.1705, 0.8709], ["O", "8f", 0.2004, 0.179, 0.3646]], "relaxed_in": "r²SCAN+U (U = 1.7 eV on Mn)", "starting_structure": "a calculated one from the Alexandria database"}, "ground_state": {"method": "r²SCAN+U", "program": "dft", "energy_above_hull_meV_per_atom": 46, "magnetic_order": "ferromagnetic"}, "notes_on_the_results": {"notes": ["Of the 7.94 that the ions add to the mean permittivity, 1.05 comes from the vibration at 201 cm⁻¹ (kinetic energy 31% As, 29% Pd, 28% Mn and 12% O), 0.84 from that at 584 cm⁻¹ (81% O) and 0.81 from that at 547 cm⁻¹ (84% O). The lowest vibration that adds 0.1 or more is at 180 cm⁻¹ (85% Mn), and adds 0.75. The polar vibrations' mean frequency, weighted by what each adds and taken over inverse squares, is 290 cm⁻¹.", "The lowest optical vibration's kinetic energy is 45% Pd, 33% O and 22% As, and the highest one's 96% O.", "Where the gap without exact exchange is narrow or closed, as it is here, HSE06's electronic permittivity can be far off.", "The structure's symmetry forbids piezoelectricity.", "A comparison in PBEsol, with a U of 3.9 eV on Mn, on the crystal relaxed again, gave no result. In PBEsol+U the crystal has no gap, so it screens a steady field completely. That relaxation, and any run in PBEsol with phonons or Berry phases, count in this record's times, but not in its values.", "The remaining notes are on the crystal's structure and ground state.", "The crystal's relaxation began in space group P-31c with 18 atoms in the primitive cell, and didn't keep that symmetry."]}, "run_times": {"this_property": ["r²SCAN+U finite-difference Γ-point phonons with their ground state (18 atoms, 256 k-points, spin-polarised): 19 min on 16 vCPUs (Intel Xeon).", "r²SCAN+U single point with Berry-phase polarisation, 28 runs (18 atoms, 320 k-points, spin-polarised): 26 s to 1.7 min each on 16 vCPUs, summing to 28 min.", "HSE06 single point (18 atoms, 48 k-points, spin-polarised): 4.3 min on 16 vCPUs (Intel Xeon).", "HSE06 DFPT permittivity and Born charges with their ground state (18 atoms, 48 k-points, further k-points of its own for the field's response, spin-polarised): 12 min on 32 vCPUs (AMD EPYC).", "PBEsol+U single point, 4 runs (18 atoms, spin-polarised): from 9 s (32 k-points, light settings) to 16 s (48 k-points) on 4 vCPUs (AMD EPYC), summing to 49 s.", "PBEsol+U single point (18 atoms, 500 k-points, spin-polarised): 30 s on 16 vCPUs (AMD EPYC).", "PBEsol+U search for the lowest filling of the orbitals, 2 runs (18 atoms, 18 k-points, spin-polarised, light settings): 8 to 9 s each on 4 vCPUs (AMD EPYC).", "PBEsol+U relaxation, 2 runs (18 atoms, spin-polarised): 21 s (96 k-points, 8 steps) and 22 s (256 k-points, 2 steps) on 16 vCPUs.", "PBEsol+U single point with band energies, 5 runs (18 atoms, 500 k-points, spin-polarised): from 24 s (bands at 32 k-points) to 66 s (bands at 349 k-points) on 16 vCPUs, summing to 3.0 min.", "Together these used 21 vCPU-hours."]}}